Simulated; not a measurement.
{"formula": "PaHBr2", "space_group": "P6_3/mmc", "property": "electric field gradients and quadrupole couplings", "method": {"name": "r²SCAN+rVV10", "program": "dft", "known_error": "In our tests on 74 crystals, none a known magnet or with a U, 83 quadrupole couplings lay typically 10% from the measured ones, but small ones can be far off, and in four salts with nearly degenerate d orbitals Fe's Mössbauer splittings were mostly 1.6 to 3 times too large."}, "notes": ["The gradients are for atoms at rest. Vzz is the tensor's principal value of largest size. A coupling is the size of eQVzz/h, for the isotope's tabulated quadrupole moment Q (Stone, IAEA, INDC(NDS)-0833, 2021).", "Spin–orbit coupling is left out, which can move the gradients at and beside Pa. In our tests it moved some heavy elements' by next to nothing, and Bi's in Bi₂Se₃ by over half.", "The gradients are those of the magnetic state, whose order, uneven filling of the orbitals or slight distortion can give a site a gradient or an asymmetry that the structure's symmetry forbids. Where it makes a site's atoms differ, the largest is given. An NQR line leaves out the hyperfine field of that order, which would split it.", "Our tests had no ²H.", "The remaining notes are on the crystal's structure and ground state.", "Few compounds of Pa have been made, so a missing competing phase is likelier than usual.", "A partly filled 5f shell has several states in r²SCAN, and a calculation can end in one that is up to 0.1 eV per atom above the lowest, with another gap and another ranking of the magnetic orders. In our tests, r²SCAN's volumes for metals with moments on uranium, plutonium or americium ran from 6% too small to 15% too large.", "The ground state's moments on protactinium are the spins alone, without the orbital moments that spin–orbit coupling brings. The real moments on protactinium, and their order, may be quite different, and in many such metals they vanish.", "DFT can miss strong correlation in the 5f bands of protactinium, so the real states at the Fermi level may be quite different.", "Without a U, r²SCAN+rVV10 can turn an insulating oxide or halide with moments into a metal.", "r²SCAN+rVV10 can give a metal moments that are too large, or that the real one lacks, and can choose the wrong order."], "caution": "Some of these results are doubtful; see the notes after them.", "values": {"sites": {"Pa": {"Vzz_1e21_V_per_m2": null}, "H": {"Vzz_1e21_V_per_m2": -0.47, "asymmetry": 0.0, "isotope": "2H", "quadrupole_coupling_size_MHz": 0.033, "highest_NQR_line_MHz": 0.025}, "Br": {"Vzz_1e21_V_per_m2": 1.61, "asymmetry": 0.0, "Vzz_axis": "along c", "isotope": "79Br", "quadrupole_coupling_size_MHz": 12.0, "highest_NQR_line_MHz": 6.01}}}, "structure": {"cell": {"a": 3.853, "c": 14.428}, "sites": [["Pa", "2b", 0, 0, 0.25], ["H", "2c", "1/3", "2/3", 0.25], ["Br", "4f", "1/3", "2/3", 0.6083]], "relaxed_in": "r²SCAN+rVV10", "starting_structure": "a calculated one from the Open Quantum Materials Database"}, "ground_state": {"method": "r²SCAN+rVV10", "program": "dft", "energy_above_hull_meV_per_atom": 0, "magnetic_order": "ferromagnetic", "kind_of_order_is_decided_in_this_method": false}, "notes_on_the_results": {"notes": ["In 10²¹ V/m², Vzz comes out as +30.1 (asymmetry 0.00) at Pa. That isn't given as a value, since the f shell may be partly filled, and this calculation can't be relied on for which of its orbitals are filled.", "By Löwdin's projections, Br's p orbital along the axis of Vzz holds 1.73 electrons, and the two across it 1.74 each on average. These counts move charge from anions to cations, so they compare only between sites with like neighbours, and to about 0.03 electron. In our tests an imbalance of under 0.2 electron followed the gradient poorly.", "At H, a coarser mesh of k-points may change the gradient by up to a quarter, or by 0.04 × 10²¹ V/m² where it is small.", "The remaining notes are on the crystal's structure and ground state.", "The magnetic order is undecided, since the lowest states are too close to rank with confidence."]}, "run_times": {"this_property": ["r²SCAN+rVV10 single point with electric field gradients, 2 runs (8 atoms, spin-polarised): 24 s (2,646 k-points) and 46 s (1,445 k-points) on 16 vCPUs.", "r²SCAN+rVV10 single point (8 atoms, 676 k-points, spin-polarised): 10 s on 16 vCPUs (AMD EPYC).", "Together these used 21 vCPU-minutes."]}}